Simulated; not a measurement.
{"formula": "Rh2SnBi", "space_group": "P-6m2", "property": "relaxed structure and formation energy", "method": {"name": "r²SCAN", "program": "dft", "known_error": "On compounds other than oxides and halides in our tests, it missed measured formation enthalpies by 0.06 eV per atom and volumes by 1.6% on average. Its competing phases and elements may have used any of our builds. Put on one zero, their energies agreed within 0.13 meV per atom in nine of ten, but about one magnetic run in fifty ended in another state."}, "notes": ["A learned potential took the relaxation's first steps, and DFT finished it. No distortion of lower symmetry was looked for, except any that an order of spins or orbitals brings, so the crystal may be unstable against one.", "The values with spin–orbit coupling rest on a further run, with no atom moved. All the others leave it out. In our tests on four compounds of Pb, formation energies lay 0.12 eV per atom below measured enthalpies on average without the coupling, and 0.03 below with it.", "The hull is built from a list of measured and predicted phases of these elements, in the same method. Most of those were relaxed by a learned potential and then loosely by DFT, which in a few left the potential's cell as it was.", "In our tests the cohesive energies of 22 transition metals missed by 0.4 eV per atom on average, and a compound carries its elements' errors in proportion.", "Without spin–orbit coupling, which lowers free atoms of Tl, Pb, Bi and Po, the cohesive energy is too high.", "The states at the Fermi level are averaged over about 0.1 eV.", "The formation energy is relative to fcc Rh, grey Sn and rhombohedral Bi.", "r²SCAN puts grey tin, the reference for Sn, about 0.1 eV per atom too far below white tin, the metal (against the real difference in Mehl et al., arXiv:2010.07168). So a metal's formation energy can be about 0.1 eV too high for each Sn atom, as our fit to measured intermetallics also finds, with a wide scatter. That changes its energy above the hull only where elemental Sn is a competing phase."], "structure": {"cell": {"a": 4.036, "c": 5.676}, "sites": [["Rh", "2g", 0, 0, 0.2446], ["Sn", "1c", "1/3", "2/3", 0], ["Bi", "1f", "2/3", "1/3", 0.5]], "relaxed_in": "r²SCAN", "before_relaxation": {"source": "a calculated one, made by putting other elements into a structure from the Materials Project or the Crystallography Open Database and relaxing it with the learned potential PET-OMat", "space_group": "P-6m2", "cell": {"a": 4.084, "c": 5.696}, "sites": [["Rh", "2g", 0, 0, 0.2447], ["Sn", "1c", "1/3", "2/3", 0], ["Bi", "1f", "2/3", "1/3", 0.5]]}}, "values": {"formation_energy_eV_per_atom": -0.335, "energy_above_hull_meV_per_atom": 17, "cohesive_energy_eV_per_atom": 4.44, "band_gap_eV": 0.0, "states_at_fermi_level_per_eV_per_atom": 0.45, "unenhanced_sommerfeld_coefficient_mJ_per_K2_per_mol_of_atoms": 1.06, "density_g_per_cm3": 11.07, "volume_Å3_per_atom": 20.01, "magnetic_order": "none", "formation_energy_with_spin_orbit_eV_per_atom": -0.292, "band_gap_with_spin_orbit_eV": 0.0, "states_at_fermi_level_with_spin_orbit_per_eV_per_atom": 0.46, "dimensions_of_bonding": 3, "is_polar": false, "nearest_neighbours_Å": {"Rh–Sn": 2.71, "Rh–Bi": 2.74}, "neighbours": {"Rh": "3 Sn at 2.71 Å, 3 Bi at 2.74 Å and 2 Rh at 2.78 and 2.90 Å", "Sn": "6 Rh at 2.71 Å", "Bi": "6 Rh at 2.74 Å [distorted trigonal prism]"}, "shortest_distances_of_other_pairs_Å": {"Sn–Bi": 3.67}, "lowest_mixture_of_other_formulas": [{"formula": "Rh4Sn3Bi", "space_group": "Pm", "share_of_atoms": 0.4, "formation_energy_eV_per_atom": -0.418, "structure_is_by_analogy": true}, {"formula": "RhBi2", "space_group": "P2_1/c", "share_of_atoms": 0.3, "formation_energy_eV_per_atom": -0.22, "structure_is_from": "the Materials Project"}, {"formula": "Rh2Sn", "space_group": "Pnma", "share_of_atoms": 0.3, "formation_energy_eV_per_atom": -0.373, "structure_is_from": "the Materials Project"}], "energy_above_that_mixture_meV_per_atom": 10}, "notes_on_the_results": {"notes": ["The crystal lies 17 meV per atom above another structure of this formula, one from OQMD in space group P2_1/c. That structure has a formation energy of −0.352 eV per atom and 19.6 Å³ per atom, and is listed with 16 atoms in its primitive cell. On its own mesh of k-points, that structure's gap is zero in r²SCAN.", "No lower state came from starting with parallel spins."]}, "run_times": {"relaxation_and_ground_state": ["The learned potential PET-MAD, first guess at the structure, which DFT may not use (4 atoms): 12 s on 4 vCPUs (AMD EPYC).", "r²SCAN single point, 4 runs (4 atoms): from 4 s to 10 s (both of those: 486 k-points, spin-polarised, light settings) on 4 vCPUs, summing to 26 s.", "r²SCAN relaxation (4 atoms, 567 k-points, 5 steps): 8 s on 4 vCPUs (Intel Xeon).", "r²SCAN relaxation (4 atoms, 3,468 k-points, 3 steps): 13 s on 16 vCPUs (AMD EPYC).", "r²SCAN single point with band energies (4 atoms, 700 k-points, bands at 218 k-points): 8 s on 4 vCPUs (Intel Xeon 6975P-C).", "r²SCAN single point with density of states (4 atoms, 1,960 k-points): 11 s on 4 vCPUs (AMD EPYC 9R45).", "r²SCAN+SOC single point with density of states (4 atoms, 1,960 k-points): 88 s on 4 vCPUs (Intel Xeon 6975P-C).", "Together these used 14 vCPU-minutes."]}}